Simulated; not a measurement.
{"formula": "ScInSe2", "space_group": "R-3m", "property": "relaxed structure and formation energy", "method": {"name": "r²SCAN+rVV10", "program": "dft", "known_error": "On compounds with a large volume per atom in our tests, it missed measured formation enthalpies by 0.06 eV per atom and volumes by 1.7% on average. Its competing phases and elements may have used one too. Put on one zero, their energies agreed within 0.13 meV per atom in nine of ten, but about one magnetic run in fifty ended in another state."}, "notes": ["A learned potential took the relaxation's first steps, and DFT finished it. No distortion of lower symmetry was looked for, except any that an order of spins or orbitals brings, so the crystal may be unstable against one.", "The hull is built from a list of measured and predicted phases of these elements, in the same method. Most of those were relaxed by a learned potential and then loosely by DFT, which in a few left the potential's cell as it was.", "In our tests the cohesive energies of 22 transition metals missed by 0.4 eV per atom on average, and a compound carries its elements' errors in proportion.", "The formation energy is relative to hcp Sc (ferromagnetic in r²SCAN+rVV10, unlike the real metal; the moments lower that metal by about 40 meV per Sc atom), fcc In and trigonal Se.", "Our list of phases has no other structure of this formula, so none was compared."], "caution": "Some of these results are doubtful; see the notes after them.", "structure": {"cell": {"a": 3.896, "c": 22.827}, "sites": [["Sc", "3a", 0, 0, 0], ["In", "3b", 0, 0, 0.5], ["Se", "6c", 0, 0, 0.2665]], "relaxed_in": "r²SCAN+rVV10", "before_relaxation": {"source": "a calculated one, made by putting other elements into a structure from the Materials Project or the Crystallography Open Database and relaxing it with the learned potential PET-OMat", "space_group": "R-3m", "cell": {"a": 3.947, "c": 23.037}, "sites": [["Sc", "3a", 0, 0, 0], ["In", "3b", 0, 0, 0.5], ["Se", "6c", 0, 0, 0.2671]]}}, "values": {"formation_energy_eV_per_atom": -1.363, "energy_above_hull_meV_per_atom": 36, "cohesive_energy_eV_per_atom": 4.43, "band_gap_eV": 0.24, "gap_is_direct": false, "least_direct_gap_eV": 0.87, "density_g_per_cm3": 5.27, "volume_Å3_per_atom": 25.01, "magnetic_order": "none", "dimensions_of_bonding": 3, "is_polar": false, "nearest_neighbours_Å": {"Sc–Se": 2.72, "In–Se": 3.2}, "neighbours": {"Sc": "6 Se at 2.72 Å [ScSe₆ octahedron]", "In": "6 Se at 3.20 Å", "Se": "3 Sc at 2.72 Å and 3 In at 3.20 Å"}, "shortest_distances_of_other_pairs_Å": {"Sc–Sc": 3.9, "In–In": 3.9}, "lowest_mixture_of_other_formulas": [{"formula": "Sc2Se3", "space_group": "Fddd", "share_of_atoms": 0.625, "formation_energy_eV_per_atom": -1.976, "structure_is_from": "the Materials Project"}, {"formula": "InSe", "space_group": "R3m", "share_of_atoms": 0.25, "formation_energy_eV_per_atom": -0.654, "structure_is_from": "the Materials Project"}, {"formula": "In", "share_of_atoms": 0.125}], "energy_above_that_mixture_meV_per_atom": 36}, "notes_on_the_results": {"notes": ["With a gap as narrow as this crystal's, r²SCAN+rVV10 can put the wrong valley lowest, as it does in Ge.", "Through its 6 Se, Sc shares edges with 6 Sc and 6 In, and corners with 6 In. Through its 6 Se, In shares edges with 6 Sc and 6 In, and corners with 6 Sc.", "The relaxed crystal is itself among the listed phases, one built by analogy with a form of TlScSe₂.", "No moments survive from a start with parallel spins.", "The band gap is indirect, from the zone-boundary point k = (0, 0, 1.5) to the zone-boundary point k = (0.5, 0, 0.5). The least direct gap lies at the zone-boundary point k = (0, 0, 1.5). Here k is in the reciprocal axes of the conventional cell.", "In r²SCAN+rVV10, a gap as narrow as this crystal's is often half the real one, or less."]}, "run_times": {"relaxation_and_ground_state": ["r²SCAN+rVV10 single point (4 atoms, 100 k-points, spin-polarised): 4 s on 4 vCPUs (AMD EPYC 9R45).", "r²SCAN+rVV10 relaxation, 2 runs (4 atoms): 6 s (100 k-points, 6 steps) and 15 s (400 k-points, 4 steps) on 4 vCPUs.", "r²SCAN+rVV10 single point with band energies, 2 runs (4 atoms, 256 k-points): 8 s (bands at 46 k-points) and 10 s (bands at 150 k-points) on 4 vCPUs.", "Together these used 2.9 vCPU-minutes."]}}